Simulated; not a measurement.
{"formula": "ZnSbF5", "space_group": "Cc", "property": "electric field gradients and quadrupole couplings", "method": {"name": "r²SCAN", "program": "dft", "known_error": "In our tests on 74 crystals, 83 quadrupole couplings of various elements lay typically 10% from the measured ones, and within 25% four times in five, though small ones can be far off."}, "notes": ["The gradients are for atoms at rest. Vzz is the tensor's principal value of largest size. A coupling is the size of eQVzz/h, for the isotope's tabulated quadrupole moment Q (Stone, IAEA, INDC(NDS)-0833, 2021). A site's number counts its element's sites in the structure's order.", "Spin–orbit coupling is left out, which can move the gradients at and beside Sb. In our tests it moved some heavy elements' by next to nothing, and Bi's in Bi₂Se₃ by over half.", "The remaining notes are on the crystal's structure and ground state.", "The gap of a halide in r²SCAN is typically 25 to 35% too narrow, by our tests."], "caution": "Some of these results are doubtful; see the notes after them.", "structure": {"cell": {"a": 8.797, "b": 5.647, "c": 9.229, "beta": 114.61}, "sites": [["Zn", "4a", 0, 0.238, 0], ["Sb", "4a", 0.2246, 0.2395, 0.7405], ["F", "4a", 0.1389, 0.4099, 0.1988], ["F", "4a", 0.2017, 0.2023, 0.9589], ["F", "4a", 0.3355, 0.3173, 0.5858], ["F", "4a", 0.4047, 0.0273, 0.3334], ["F", "4a", 0.4235, 0.42, 0.8849]], "relaxed_in": "r²SCAN", "starting_structure": "a calculated one from the Alexandria database"}, "values": {"sites": {"Zn": {"Vzz_1e21_V_per_m2": 3.94, "asymmetry": 0.98, "isotope": "67Zn", "quadrupole_coupling_size_MHz": 11.6, "highest_NQR_line_MHz": 3.08}, "Sb": {"Vzz_1e21_V_per_m2": -26.3, "asymmetry": 0.13, "Vzz_axis": "towards a neighbouring F", "isotope": "121Sb", "quadrupole_coupling_size_MHz": 346, "highest_NQR_line_MHz": 103}, "F1": {"Vzz_1e21_V_per_m2": 11.4, "asymmetry": 0.44}, "F2": {"Vzz_1e21_V_per_m2": 10.5, "asymmetry": 0.49}, "F3": {"Vzz_1e21_V_per_m2": 13.2, "asymmetry": 0.08}, "F4": {"Vzz_1e21_V_per_m2": 12.2, "asymmetry": 0.25}, "F5": {"Vzz_1e21_V_per_m2": 15.2, "asymmetry": 0.15}}}, "ground_state": {"method": "r²SCAN", "program": "dft", "energy_above_hull_meV_per_atom": 74, "magnetic_order": "none"}, "notes_on_the_results": {"notes": ["Among the atoms of Sb, Vzz lies along 2 different directions.", "By Löwdin's projections, Sb's p orbital along the axis of Vzz holds 0.66 electrons, and the two across it 0.42 each on average. These counts move charge from anions to cations, so they compare only between sites with like neighbours, and to about 0.03 electron. In our tests such counts followed large changes of a gradient, but not always those of about 10%.", "Where the asymmetry is near 1, Vzz's sign and axis say little.", "The remaining notes are on the crystal's structure and ground state.", "Another structure of this formula, one from the Materials Project in space group P2_1/c, lies 39 meV per atom below the crystal."]}, "run_times": {"this_property": ["r²SCAN single point with electric field gradients (14 atoms, 192 k-points): 29 s on 4 vCPUs (AMD EPYC).", "r²SCAN single point (14 atoms, 192 k-points): 33 s on 4 vCPUs (AMD EPYC).", "Together these used 4.1 vCPU-minutes."]}}